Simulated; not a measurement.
{"formula": "Hf2TiPt4Sb4", "space_group": "I-42m", "property": "elastic stiffness", "method": {"name": "r²SCAN, from the stresses under strains of about 1% with the atoms relaxed, at 0 K", "program": "dft", "known_error": "In our tests of r²SCAN on semiconductors and insulators without moments, the bulk modulus was typically 6% from the measured one (167 crystals), and the shear modulus 4%, mostly too high (57)."}, "notes": ["The constants are the independent ones, in Voigt's notation, with x along a and y in the plane of a and b.", "The first three moduli are a polycrystal's, as Hill's means of Reuss's and Voigt's bounds, and they give the sound speeds and the Debye temperature. The hydrostatic bulk modulus is a single crystal's, in the limit of zero pressure. The minimum conductivity is Cahill's estimate of what vibrations alone would carry in the same solid fully disordered, at high temperature, and isn't the crystal's.", "An elastically stable crystal can still have unstable vibrations.", "The values leave out spin–orbit coupling."], "caution": "The crystal's structure or ground state is in some doubt; see the notes after the results.", "structure": {"cell": {"a": 6.305, "c": 12.387}, "sites": [["Hf", "4d", 0, 0.5, 0.25], ["Ti", "2a", 0, 0, 0], ["Pt", "8i", 0.2299, 0.2299, 0.1284], ["Sb", "4c", 0, 0.5, 0], ["Sb", "4e", 0, 0, 0.2685]], "relaxed_in": "r²SCAN", "starting_structure": "a calculated one from the Open Quantum Materials Database"}, "values": {"bulk_modulus_GPa": 129, "shear_modulus_GPa": 53.5, "young_modulus_GPa": 141, "poisson_ratio": 0.32, "elastically_stable": true, "elastic_constants_GPa": {"C11": 185, "C12": 103, "C13": 100, "C33": 189, "C44": 60.0, "C66": 66.6}, "density_g_per_cm3": 11.3, "hydrostatic_bulk_modulus_GPa": 129, "bulk_modulus_bounds_GPa": [129, 129], "shear_modulus_bounds_GPa": [52.5, 54.4], "universal_anisotropy_index": 0.18, "bulk_over_shear_modulus": 2.42, "young_moduli_along_x_y_z_GPa": [114, 114, 120], "linear_compressibilities_along_x_y_z_per_TPa": [2.59, 2.59, 2.55], "longitudinal_sound_speed_km_per_s": 4.22, "transverse_sound_speed_km_per_s": 2.18, "mean_sound_speed_km_per_s": 2.44, "debye_temperature_K": 258, "minimum_lattice_thermal_conductivity_W_per_m_K": 0.6}, "ground_state": {"method": "r²SCAN", "program": "dft", "energy_above_hull_meV_per_atom": 4, "magnetic_order": "none"}, "notes_on_the_results": {"notes": ["The remaining notes are on the crystal's structure and ground state.", "Without spin–orbit coupling, a narrow gap in r²SCAN of a compound of Sb, Te, Hg or Tl can be too wide as well as too narrow."]}, "run_times": {"this_property": ["r²SCAN relaxation in a fixed cell for the elastic constants, 2 runs (11 atoms, 75 k-points, 4 steps): 28 s each on 16 vCPUs (AMD EPYC).", "r²SCAN relaxation in a fixed cell for the elastic constants, 3 runs (11 atoms, 75 k-points): from 31 s (1 step) to 62 s (4 steps) on 4 vCPUs (AMD EPYC), summing to 2.5 min.", "Together these used 25 vCPU-minutes."]}}